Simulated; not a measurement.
{"material": "amorphous Zr₂Al₂O₇", "defect": "C in place of O", "method": "These results are calculated by density functional theory, in the hybrid HSE06 unless a key names another functional. The film is modelled by 6 periodic cells, with no surface, which were chosen from 8 for a low energy and a wide gap. First the learned potential PET-MAD-S 1.6 quenched them from the melt at about 60 K/ps, with springs to keep hot anions from pairing. r²SCAN then aged each by keeping whichever of over 100 local disturbances lowered it, and r²SCAN+rVV10 relaxed it to zero stress. Plain r²SCAN then relaxed its atoms once more. Each site is a random O atom of a cell. The film only relaxes about the defect, and isn't melted or annealed with it, so an impurity that was there during growth may be bonded otherwise. Our plane-wave PAW DFT code relaxed each charge at fixed volume and spin, first in r²SCAN (500 eV) from distorted starts and from the neighbouring charges' structures, and then in HSE06 (450 eV) from the best of those, at Γ. Spin–orbit coupling and zero-point motion are left out. Charged cells have Kumagai and Oba's correction, and vertical levels that of Gake et al., both in our own code, with the film's dielectric constants from perturbation theory in r²SCAN, at Γ in one to three of its cells.", "known_error": "In our tests, mostly on vacancies, H and main-group guests in oxides and nitrides, a site's thermodynamic level in HSE06 moved by 0.05 eV in VASP at the same structures (root mean square), by 0.2 in a cell four times as large, and by 0.2 with 60% more starts, which moved a mean of six sites by 0.1. Most hardly moved, and a few by 1 eV or more. Those starts moved HSE06's vertical levels by 0.4 eV, and formation energies in both HSE06 and r²SCAN by 0.2, apart from two sites in Si₃N₄. Where we compared them, HSE06's gaps of such cells lay from about 1.5 eV under measured ones (SiO₂ and AlN) to about 1 over (Nb₂O₅), so whether a level near an edge is in a real film's gap isn't settled.", "check_against_measurements": "In HSE06, eleven vertical levels in amorphous oxides were 0.9 eV from measured absorption, photoemission and detrapping energies (root mean square), which misses our bar of 0.6, though an absorption also has the attraction that these leave out. The error in a change was 1.2 eV, against 2.1 for predicting none. HSE06's thermodynamic levels in two silicate glasses failed against redox potentials in melts: under 80% of pairs were in order, and changes were worse than predicting none. A melt compensates each charge and these cells don't, and the errors follow the defect's charge, by about 1 eV for each unit.", "definitions": "A level is the Fermi level at which two relaxed charges are equal in energy, whatever barrier lies between them. A vertical level keeps the atoms of its first charge, and has no attraction between electron and hole. Each method's edges are its own highest filled and lowest empty levels of the same cell with nothing added. They can be tail states, and they and the film's own traps can lie on the miscoordinated atoms that a fast quench leaves. U is the level at which a charge gains an electron less that at which it loses one. It is given only at sites where every carrier is on or beside the defect, so its mean needn't be the difference of the mean levels. A carrier counts as spread if under about half of it lies in a sphere of 15 atoms' volume. So small a cell can't hold a shallow, hydrogen-like state. A state with no unpaired electron is spin-restricted. Each method has its own state of each charge, which is the lowest that it found, except that one with a spread carrier has to be 0.7 eV lower to count, and one with a carrier trapped elsewhere 0.5 eV. Charges that weren't tried can be lower, as the film itself can trap further carriers. A bond is any contact within 0.45 Å of the covalent radii's sum that no third atom bridges at over 80°. Formation energies have the Fermi level at the method's own valence edge, and exchange atoms with graphite and O₂ molecules. They leave out what the glass itself gained, where undoing the defect shows a gain. An atom's spin or share is that in its Voronoi cell.", "charges_tried": ["+2", "+1", "0", "−1", "−2"], "site": "5 of 6", "place_angstrom": [5.61, 10.26, 0.19], "bonds_of_the_O_that_was_there_in_r2scan": "Zr at 2.02, Zr at 2.12, Zr at 2.15 Å", "the_host_cells_atoms_by_number_of_bonds_in_r2scan": {"Al": {"4": 6, "5": 8, "6": 6}, "O": {"2": 1, "3": 45, "4": 22, "5": 2}, "Zr": {"5": 1, "6": 5, "7": 12, "8": 2}}, "structure_before_relaxing_made_from_the_r2scan_host": {"lattice_angstrom": [[10.869, -0.009, 0.049], [-0.009, 10.993, -0.006], [0.049, -0.006, 10.431]], "positions_angstrom": {"Al1": [4.54, 2.2, 2.85], "Al2": [7.23, 6.58, 1.4], "Al3": [8.77, 4.85, 7.53], "Al4": [7.01, 7.08, 8.87], "Al5": [2.07, 6.8, 0.19], "Al6": [7.71, 7.57, 6.02], "Al7": [2.4, 2.73, 5.15], "Al8": [10.61, 6.17, 1.85], "Al9": [3.78, 3.19, 8.09], "Al10": [0.81, 1.35, 6.95], "Al11": [2.2, 9.69, 9.17], "Al12": [6.32, 4.21, 2.94], "Al13": [1.89, 7.08, 7.37], "Al14": [0.9, 4.27, 7.18], "Al15": [6.48, 4.08, 9.86], "Al16": [10.73, 0.27, 9.33], "Al17": [2.63, 1.6, 0.32], "Al18": [9.0, 5.16, 4.29], "Al19": [6.86, 0.26, 3.56], "Al20": [4.09, 6.06, 8.89], "O21": [10.3, 10.08, 3.22], "O22": [1.22, 5.75, 6.29], "O23": [7.69, 0.36, 1.95], "O24": [5.91, 7.18, 5.48], "O25": [10.47, 1.78, 8.33], "O26": [1.42, 1.98, 3.73], "O27": [4.53, 3.98, 2.56], "O28": [4.63, 10.39, 7.67], "O29": [9.18, 8.86, 5.87], "O30": [0.25, 7.78, 7.9], "O31": [10.21, 2.39, 2.43], "O32": [8.55, 1.32, 4.14], "O33": [1.42, 8.1, 5.55], "O34": [4.32, 8.1, 2.23], "O35": [5.29, 10.44, 3.0], "O36": [7.63, 3.9, 8.44], "O37": [5.32, 7.36, 8.68], "O38": [1.88, 6.07, 2.02], "O39": [0.51, 9.73, 10.02], "O40": [10.82, 4.63, 1.04], "O41": [3.54, 6.63, 4.18], "O42": [6.42, 0.64, 5.35], "O43": [9.19, 2.91, 10.43], "O44": [3.74, 6.48, 6.97], "O45": [0.26, 7.19, 0.34], "O46": [8.87, 6.48, 2.0], "O47": [2.47, 8.55, 0.35], "O48": [7.41, 9.53, 4.18], "O49": [6.85, 8.86, 7.02], "O50": [2.08, 10.28, 2.38], "O51": [0.95, 1.31, 10.34], "O52": [6.52, 2.17, 9.91], "O53": [3.2, 10.86, 10.04], "O54": [3.78, 2.18, 9.52], "O55": [10.35, 4.6, 8.26], "O56": [3.42, 3.81, 6.41], "O57": [3.84, 1.22, 1.6], "O58": [3.95, 1.98, 4.45], "O59": [6.32, 2.14, 3.16], "O60": [8.75, 4.31, 5.85], "O61": [2.49, 1.23, 6.31], "O62": [0.74, 2.95, 6.05], "O63": [5.01, 1.94, 7.36], "O64": [8.09, 3.92, 3.42], "O65": [10.67, 5.2, 3.64], "O66": [2.02, 3.2, 0.94], "O67": [2.32, 4.39, 4.16], "O68": [6.96, 5.92, 10.2], "O69": [0.12, 7.64, 2.97], "O70": [9.61, 9.98, 8.11], "O71": [7.2, 0.06, 8.56], "O72": [9.12, 0.4, 10.19], "O73": [4.91, 4.48, 8.81], "O74": [3.83, 6.16, 0.27], "O75": [8.26, 1.65, 6.8], "O76": [1.89, 3.52, 8.45], "O77": [9.44, 9.06, 1.13], "O78": [2.25, 6.23, 8.94], "O79": [1.17, 10.76, 7.96], "O80": [8.04, 6.51, 7.5], "O81": [6.89, 3.91, 1.23], "O82": [6.0, 4.2, 4.88], "O83": [10.73, 0.31, 5.83], "O84": [6.07, 6.02, 2.65], "O85": [2.76, 8.61, 7.89], "O86": [4.41, 9.47, 5.24], "O87": [7.09, 8.33, 1.95], "O88": [8.47, 6.82, 4.56], "O89": [7.97, 8.31, 9.63], "Zr90": [5.14, 0.71, 9.17], "Zr91": [10.55, 0.92, 3.88], "Zr92": [4.37, 0.57, 5.95], "Zr93": [3.9, 10.02, 1.46], "Zr94": [7.96, 10.5, 6.7], "Zr95": [8.28, 1.89, 8.83], "Zr96": [4.37, 5.26, 5.45], "Zr97": [0.68, 9.19, 1.63], "Zr98": [0.15, 9.37, 6.51], "Zr99": [9.99, 8.29, 9.5], "Zr100": [1.05, 3.66, 2.59], "Zr101": [7.61, 10.09, 0.36], "Zr102": [0.35, 3.29, 9.92], "Zr103": [8.88, 8.44, 3.13], "Zr104": [4.71, 8.46, 6.99], "Zr105": [7.42, 2.65, 5.23], "Zr106": [8.27, 2.4, 1.75], "Zr107": [3.98, 5.94, 2.19], "Zr108": [5.53, 8.5, 3.76], "Zr109": [1.43, 6.46, 4.34], "C110": [5.61, 10.26, 0.19]}}, "gap_in_hse06_ev": 4.98, "gap_in_r2scan_ev": 3.8, "levels": [{"charges": "+2/+1", "above_valence_edge_in_hse06_ev": 2.7, "below_conduction_edge_in_hse06_ev": 2.28, "above_valence_edge_in_r2scan_ev": 1.79}, {"charges": "+1/0", "above_valence_edge_in_hse06_ev": 3.46, "below_conduction_edge_in_hse06_ev": 1.51, "above_valence_edge_in_r2scan_ev": 2.54}, {"charges": "0/−1", "above_valence_edge_in_hse06_ev": 2.8, "below_conduction_edge_in_hse06_ev": 2.18, "above_valence_edge_in_r2scan_ev": 1.89, "notes_on_hse06": ["Here neither charge is the lowest anywhere in the gap."]}, {"charges": "−1/−2", "above_valence_edge_in_hse06_ev": 3.06, "below_conduction_edge_in_hse06_ev": 1.92, "above_valence_edge_in_r2scan_ev": 2.26}, {"charges": "+1/−1", "above_valence_edge_in_hse06_ev": 3.13, "below_conduction_edge_in_hse06_ev": 1.85, "above_valence_edge_in_r2scan_ev": 2.21}, {"charges": "+1/−2", "above_valence_edge_in_hse06_ev": 3.11, "below_conduction_edge_in_hse06_ev": 1.87, "above_valence_edge_in_r2scan_ev": 2.23}], "vertical_levels": [{"from_charge": "+2", "to_charge": "+1", "above_valence_edge_in_hse06_ev": 3.87, "below_conduction_edge_in_hse06_ev": 1.1}, {"from_charge": "+1", "to_charge": "+2", "above_valence_edge_in_hse06_ev": 1.46, "below_conduction_edge_in_hse06_ev": 3.51}, {"from_charge": "+1", "to_charge": "0", "above_valence_edge_in_hse06_ev": 4.52, "below_conduction_edge_in_hse06_ev": 0.46}, {"from_charge": "0", "to_charge": "+1", "above_valence_edge_in_hse06_ev": 2.06, "below_conduction_edge_in_hse06_ev": 2.92}, {"from_charge": "−1", "to_charge": "0", "above_valence_edge_in_hse06_ev": 1.35, "below_conduction_edge_in_hse06_ev": 3.63}, {"from_charge": "−1", "to_charge": "−2", "above_valence_edge_in_hse06_ev": 4.04, "below_conduction_edge_in_hse06_ev": 0.94}, {"from_charge": "−2", "to_charge": "−1", "above_valence_edge_in_hse06_ev": 2.06, "below_conduction_edge_in_hse06_ev": 2.92}], "u_by_charge_in_hse06_ev": {"+1": 0.77, "0": -0.67, "−1": 0.26}, "states_in_hse06": [{"charge": "+2", "unpaired_electrons": 0, "carriers": "on or beside the defect", "lowest_of_the_charges_tried_at_fermi_levels": "below 2.70 eV", "formation_energy_in_r2scan_ev": 4.84, "correction_included_in_hse06_ev": 0.46, "bonds_of_the_added_C": "O at 1.27, Zr at 2.22, Zr at 2.42 Å", "new_bonds_between_anions": ["O71–C110 at 1.27 Å"], "other_minima": [{"uncorrected_energy_over_this_in_hse06_ev": 0.53, "unpaired_electrons": 0}], "unpaired_electrons_tried_in_either_method": [0, 2], "starts": {"HSE06": 2, "r²SCAN": 17}, "largest_force_ev_per_angstrom": 0.012, "relaxed_positions_of_atoms_that_moved_over_0.15_angstrom": {"Al6": [7.46, 7.28, 6.08], "O21": [10.38, 10.19, 3.06], "O29": [9.57, 9.02, 5.3], "O31": [10.16, 2.47, 2.6], "O32": [8.53, 1.21, 4.31], "O35": [5.35, 10.4, 2.86], "O43": [9.22, 2.73, 10.49], "O46": [8.9, 6.42, 2.17], "O49": [7.01, 8.89, 6.76], "O52": [6.49, 2.06, 9.76], "O54": [3.72, 2.32, 9.6], "O63": [4.85, 1.94, 7.38], "O70": [9.49, 9.68, 7.75], "O71": [6.59, -0.54, 9.53], "O72": [9.09, 0.11, 9.89], "O75": [8.01, 1.37, 6.94], "O77": [9.51, 8.93, 1.23], "O87": [7.17, 8.27, 2.13], "O88": [8.46, 6.78, 4.72], "O89": [8.06, 8.19, 9.72], "Zr90": [4.92, 0.81, 9.11], "Zr94": [8.18, 10.39, 6.1], "Zr101": [7.82, 9.88, 0.67], "Zr103": [9.03, 8.39, 3.33], "C110": [5.72, 10.0, -0.05]}}, {"charge": "+1", "unpaired_electrons": 1, "carriers": "on or beside the defect", "lowest_of_the_charges_tried_at_fermi_levels": "above 2.70 eV and below 3.11 eV", "formation_energy_in_r2scan_ev": 6.63, "correction_included_in_hse06_ev": 0.11, "bonds_of_the_added_C": "O at 1.36, Zr at 2.19, Zr at 2.26, Zr at 2.26 Å", "new_bonds_between_anions": ["O71–C110 at 1.36 Å"], "atoms_with_most_spin": [{"atom": "C110", "spin": 0.61}, {"atom": "O71", "spin": 0.15, "from_the_added_atom_angstrom": 1.4, "bonds": "C at 1.36, Zr at 2.08, Zr at 2.16, Zr at 2.81 Å"}], "unpaired_electrons_tried_in_either_method": [1, 3], "starts": {"HSE06": 1, "r²SCAN": 22}, "largest_force_ev_per_angstrom": 0.028, "relaxed_positions_of_atoms_that_moved_over_0.15_angstrom": {"Al6": [7.44, 7.24, 6.06], "Al16": [10.84, 0.36, 9.4], "O21": [10.43, 10.22, 3.07], "O24": [5.78, 7.07, 5.44], "O29": [9.57, 9.04, 5.27], "O31": [10.16, 2.49, 2.6], "O32": [8.52, 1.24, 4.31], "O36": [7.72, 3.8, 8.53], "O43": [9.21, 2.68, 10.49], "O48": [7.47, 9.66, 4.14], "O49": [6.99, 8.86, 6.73], "O50": [2.21, 10.18, 2.35], "O52": [6.47, 2.1, 9.78], "O70": [9.45, 9.67, 7.72], "O71": [6.65, -0.52, 9.42], "O72": [9.13, 0.05, 9.89], "O75": [8.0, 1.35, 6.95], "O80": [7.94, 6.38, 7.55], "O87": [7.16, 8.28, 2.11], "O88": [8.45, 6.78, 4.7], "O89": [8.06, 8.15, 9.73], "Zr90": [4.94, 0.77, 9.13], "Zr94": [8.17, 10.37, 6.1], "Zr95": [8.26, 1.74, 8.91], "Zr99": [10.0, 8.42, 9.41], "Zr101": [7.73, 9.9, 0.63], "Zr103": [9.03, 8.42, 3.29], "C110": [5.68, 10.02, -0.11]}}, {"charge": "0", "unpaired_electrons": 0, "carriers": "on or beside the defect", "formation_energy_in_r2scan_ev": 9.17, "bonds_of_the_added_C": "O at 1.48, Zr at 2.13, Zr at 2.16, Zr at 2.24 Å", "new_bonds_between_anions": ["O35–C110 at 1.48 Å"], "other_minima": [{"uncorrected_energy_over_this_in_hse06_ev": 0.27, "unpaired_electrons": 2}], "unpaired_electrons_tried_in_either_method": [0, 2], "starts": {"HSE06": 2, "r²SCAN": 26}, "largest_force_ev_per_angstrom": 0.041, "relaxed_positions_of_atoms_that_moved_over_0.15_angstrom": {"Al2": [7.24, 6.29, 1.44], "Al11": [2.75, 10.17, 8.39], "Al19": [7.04, 0.33, 3.5], "O21": [10.27, 9.95, 3.35], "O23": [8.04, 0.49, 2.0], "O28": [4.43, 10.44, 7.74], "O33": [1.26, 8.12, 5.35], "O35": [5.58, 10.46, 2.41], "O38": [1.85, 5.89, 2.04], "O45": [0.2, 7.04, 0.25], "O46": [8.88, 6.33, 2.06], "O47": [2.32, 8.39, 0.86], "O48": [7.43, 9.58, 4.03], "O50": [1.86, 10.53, 2.29], "O52": [6.51, 2.28, 10.04], "O53": [3.21, 10.64, 10.02], "O54": [3.74, 1.99, 9.42], "O63": [5.15, 2.05, 7.26], "O71": [7.09, 0.02, 8.74], "O75": [8.15, 1.58, 6.9], "O78": [2.3, 6.41, 8.92], "O81": [6.96, 4.21, 1.27], "O85": [2.77, 8.64, 7.53], "O86": [4.65, 9.57, 5.1], "O87": [7.14, 8.12, 2.01], "Zr90": [5.25, 0.6, 9.62], "Zr92": [4.47, 0.7, 5.99], "Zr93": [3.65, 9.92, 1.49], "Zr94": [7.98, 10.48, 6.86], "Zr96": [4.2, 5.11, 5.39], "Zr98": [0.09, 9.37, 6.37], "Zr101": [7.78, 10.06, 0.43], "Zr104": [4.76, 8.4, 6.79], "Zr108": [5.74, 8.4, 3.64], "C110": [5.73, 10.5, 0.93]}}, {"charge": "−1", "unpaired_electrons": 1, "carriers": "on or beside the defect", "formation_energy_in_r2scan_ev": 11.06, "correction_included_in_hse06_ev": 0.02, "bonds_of_the_added_C": "Zr at 2.08, Zr at 2.15, Zr at 2.24 Å", "atoms_with_most_spin": [{"atom": "C110", "spin": 0.74}], "unpaired_electrons_tried_in_either_method": [1], "starts": {"HSE06": 1, "r²SCAN": 22}, "largest_force_ev_per_angstrom": 0.031, "relaxed_positions_of_atoms_that_moved_over_0.15_angstrom": {"Al11": [2.66, 10.18, 8.45], "Al16": [10.7, 0.17, 9.18], "Al17": [2.52, 1.4, 0.34], "O21": [10.42, 9.76, 3.82], "O26": [1.39, 2.1, 3.84], "O28": [4.32, 10.48, 7.74], "O29": [9.09, 8.69, 5.76], "O30": [0.24, 7.85, 7.62], "O34": [4.46, 8.07, 2.3], "O38": [1.88, 5.89, 2.03], "O39": [0.34, 9.66, 10.01], "O43": [9.18, 2.76, 10.4], "O46": [8.89, 6.35, 2.14], "O47": [2.33, 8.49, 1.01], "O48": [7.45, 9.68, 4.24], "O50": [1.17, 11.0, 2.18], "O51": [0.89, 1.26, 10.16], "O53": [3.06, 10.68, 10.07], "O54": [3.67, 2.03, 9.5], "O57": [3.79, 1.08, 1.61], "O66": [1.94, 3.02, 0.96], "O70": [9.61, 10.06, 7.78], "O71": [7.02, 0.23, 8.18], "O72": [9.02, 0.22, 9.96], "O75": [8.37, 1.68, 6.69], "O76": [1.9, 3.66, 8.56], "O77": [9.44, 9.09, 1.51], "O78": [2.26, 6.43, 8.97], "O79": [1.14, 10.78, 7.8], "O83": [10.81, 0.41, 5.67], "O85": [2.82, 8.61, 7.74], "O86": [4.55, 9.59, 5.3], "O87": [7.16, 8.23, 2.17], "O88": [8.37, 6.7, 4.64], "O89": [8.18, 8.27, 9.66], "Zr91": [10.73, 0.82, 3.64], "Zr92": [4.42, 0.72, 5.97], "Zr93": [4.02, 9.91, 1.35], "Zr94": [7.93, 10.53, 6.54], "Zr98": [0.05, 9.41, 6.12], "Zr99": [10.17, 8.2, 9.32], "Zr101": [7.77, 9.93, 0.55], "Zr103": [8.95, 8.33, 3.41], "C110": [5.68, 9.99, 0.1]}}, {"charge": "−2", "unpaired_electrons": 0, "lowest_of_the_charges_tried_at_fermi_levels": "above 3.11 eV", "formation_energy_in_r2scan_ev": 13.32, "correction_included_in_hse06_ev": 0.28, "bonds_of_the_added_C": "Zr at 2.01, Zr at 2.06, Zr at 2.12 Å", "unpaired_electrons_tried_in_either_method": [0], "starts": {"HSE06": 1, "r²SCAN": 9}, "largest_force_ev_per_angstrom": 0.011, "relaxed_positions_of_atoms_that_moved_over_0.15_angstrom": {"Al11": [2.65, 10.19, 8.47], "Al16": [10.68, 0.19, 9.2], "Al17": [2.53, 1.41, 0.34], "O21": [10.43, 9.76, 3.85], "O26": [1.38, 2.11, 3.85], "O28": [4.27, 10.5, 7.71], "O29": [9.09, 8.68, 5.79], "O30": [0.24, 7.86, 7.65], "O34": [4.49, 8.07, 2.3], "O38": [1.89, 5.88, 2.03], "O39": [0.35, 9.68, 10.02], "O46": [8.89, 6.36, 2.14], "O47": [2.34, 8.47, 1.01], "O48": [7.47, 9.68, 4.26], "O50": [1.11, 11.03, 2.19], "O51": [0.88, 1.27, 10.17], "O53": [3.03, 10.7, 10.09], "O54": [3.68, 2.0, 9.5], "O66": [1.95, 3.03, 0.96], "O70": [9.61, 10.06, 7.8], "O71": [7.02, 0.24, 8.15], "O72": [8.99, 0.22, 9.96], "O75": [8.37, 1.71, 6.7], "O76": [1.9, 3.64, 8.56], "O77": [9.46, 9.09, 1.52], "O78": [2.25, 6.4, 8.96], "O79": [1.14, 10.79, 7.81], "O83": [10.8, 0.42, 5.69], "O86": [4.53, 9.59, 5.31], "O87": [7.17, 8.25, 2.16], "O88": [8.37, 6.72, 4.63], "O89": [8.18, 8.25, 9.68], "Zr91": [10.71, 0.83, 3.65], "Zr92": [4.42, 0.73, 5.97], "Zr93": [4.12, 9.92, 1.3], "Zr94": [7.94, 10.54, 6.53], "Zr98": [0.05, 9.42, 6.14], "Zr99": [10.15, 8.24, 9.34], "Zr101": [7.67, 9.93, 0.55], "Zr103": [8.97, 8.36, 3.4], "Zr108": [5.62, 8.62, 3.8], "C110": [5.67, 9.99, 0.02]}}]}